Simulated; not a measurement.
{"formula": "Ba2OBrF", "space_group": "P3m1", "property": "relaxed structure and formation energy", "method": {"name": "r²SCAN+rVV10", "program": "dft"}, "notes": ["A learned potential took the relaxation's first steps, and DFT finished it. No distortion of lower symmetry was looked for, except any that an order of spins or orbitals brings, so the crystal may be unstable against one.", "The hull is built from a list of measured and predicted phases of these elements, in the same method. Most of those were relaxed by a learned potential and then loosely by DFT, which in a few left the potential's cell as it was.", "A label such as Ba1 counts that element's sites, in the structure's order.", "The formation energy is relative to bcc Ba, O₂ molecules, solid Br₂ and F₂ molecules.", "The gap in r²SCAN+rVV10 is typically 20 to 30% too narrow, by our tests."], "structure": {"cell": {"a": 4.383, "c": 7.82}, "sites": [["Ba", "1a", 0, 0, 0], ["Ba", "1b", "1/3", "2/3", 0.4055], ["O", "1a", 0, 0, 0.3117], ["Br", "1c", "2/3", "1/3", 0.7131], ["F", "1b", "1/3", "2/3", 0.0585]], "relaxed_in": "r²SCAN+rVV10", "before_relaxation": {"source": "a calculated one from the Alexandria database", "space_group": "P3m1", "cell": {"a": 4.463, "c": 7.984}, "sites": [["Ba", "1a", 0, 0, 0], ["Ba", "1b", "1/3", "2/3", 0.4037], ["O", "1a", 0, 0, 0.3112], ["Br", "1c", "2/3", "1/3", 0.715], ["F", "1b", "1/3", "2/3", 0.057]]}}, "values": {"formation_energy_eV_per_atom": -3.205, "energy_above_hull_meV_per_atom": 15, "cohesive_energy_eV_per_atom": 5.14, "band_gap_eV": 3.56, "gap_is_direct": false, "least_direct_gap_eV": 3.8, "density_g_per_cm3": 4.97, "volume_Å3_per_atom": 26.02, "magnetic_order": "none", "dimensions_of_bonding": 3, "is_polar": true, "nearest_neighbours_Å": {"Ba–O": 2.44, "Ba–F": 2.57, "Ba–Br": 3.38}, "neighbours": {"Ba1": "1 O at 2.44 Å, 3 F at 2.57 Å and 3 Br at 3.38 Å", "Ba2": "3 O at 2.63 Å, 1 F at 2.71 Å and 3 Br at 3.49 Å", "O": "4 Ba (1 at 2.44 and 3 at 2.63 Å)", "Br": "6 Ba (3 at 3.38 and 3 at 3.49 Å)", "F": "4 Ba (3 at 2.57 and 1 at 2.71 Å)"}, "lowest_mixture_of_other_formulas": [{"formula": "BaBrF", "space_group": "P4/nmm", "share_of_atoms": 0.6, "formation_energy_eV_per_atom": -3.477, "structure_is_from": "the Materials Project"}, {"formula": "BaO", "space_group": "Fm-3m", "share_of_atoms": 0.4, "formation_energy_eV_per_atom": -2.831, "structure_is_from": "the Materials Project"}], "energy_above_that_mixture_meV_per_atom": 14}, "notes_on_the_results": {"notes": ["Through its 1 O, 3 Br and 3 F, Ba1 shares edges with 12 Ba, and corners with 3 Ba. Through its 3 O, 3 Br and 1 F, Ba2 shares edges with 12 Ba, and corners with 3 Ba.", "The crystal lies 15 meV per atom above another structure of this formula, one from OQMD in space group Cmme. That structure has a formation energy of −3.220 eV per atom and 25.8 Å³ per atom, and is listed with 10 atoms in its primitive cell. On its own mesh of k-points, that structure's gap is 3.8 eV in r²SCAN+rVV10.", "The relaxed crystal is itself among the listed phases, one from Alexandria.", "No moments survive from a start with parallel spins.", "The band gap is indirect, from M to Γ. The least direct gap lies at Γ."], "on_the_method": {"known_error": "On compounds with a large volume per atom in our tests, it missed measured formation enthalpies by 0.06 eV per atom and volumes by 1.7% on average. Its competing phases and elements may have used any of our builds. Put on one zero, their energies agreed within 0.13 meV per atom in nine of ten, but about one magnetic run in fifty ended in another state."}}, "run_times": {"relaxation_and_ground_state": ["The learned potential PET-MAD, first guess at the structure, which DFT may not use (5 atoms): 11 s on 4 vCPUs (AMD EPYC).", "r²SCAN+rVV10 single point, 2 runs (5 atoms): 5 s (75 k-points, spin-polarised) and 7 s (375 k-points) on 4 vCPUs (Intel Xeon).", "r²SCAN+rVV10 relaxation (5 atoms, 75 k-points, 6 steps): 8 s on 4 vCPUs (Intel Xeon).", "r²SCAN+rVV10 single point with band energies, 2 runs (5 atoms, 81 k-points): 7 s (bands at 43 k-points) and 9 s (bands at 69 k-points) on 4 vCPUs (Intel Xeon).", "Together these used 3.1 vCPU-minutes."]}}